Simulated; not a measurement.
{"material": "amorphous In₄₅Sn₂₄Ga₂₁Ge₁₀ oxide", "family": "amorphous oxide semiconductors", "design": {"base": "In", "second": "Ge", "second_percent": 10, "third": "Ga", "third_percent": 21, "fourth": "Sn", "fourth_percent": 24}, "nominal_atomic_percent": {"Ga": 7.87, "Ge": 3.75, "In": 16.85, "O": 62.55, "Sn": 8.99}, "method": "One cell of this glass, which learned potentials quenched from the melt and DFT then relaxed. One cell's values scatter about the glass's. Springs kept the hot anions from pairing. So fast a quench leaves more disorder than a real glass has, and the composition may really crystallise or unmix. VASP then calculated the cells in r²SCAN+rVV10 at one k-point, without spin. A cell counts as relaxed if no force is over 0.15 eV/Å. A learned potential proposes how the ions follow a strain or a field, and directions in which it slides are pinned. That can leave one cell's modulus a fifth too high. The moduli are Voigt's averages, an upper bound. Neighbours are counted within 1.32 times the cation's usual distance to its three nearest anions, and their means are over the cations. The mean bond length averages each kind of bond's median. The formation energy is from the elements' crystals and molecules, whose runs had their own cutoff and k-meshes, with no correction. The electrons' responses are plain r²SCAN's. ε∞ is from our DFT code, by perturbation theory on a 3×3×3 mesh, with the cells as VASP had relaxed them. The ions' part of κ is VASP's, with Born charges from a finite field at one k-point. The spectrum is VASP's, of independent electrons on a 3×3×3 mesh, with the empty bands raised by HSE06's shift. Tauc's line is fitted where α is 30,000 to 200,000 per cm, and no gap is given where it ends well below the cells' lowest transitions. The index is at 633 nm, from our DFT code's ε∞, with that spectrum's dispersion.", "check_against_measurements": {"summary": "Against measurements on dense films and bulk glasses of oxides and oxynitrides, this method's mean error, and its root-mean-square error in a change, were: density 1% low and 5% (45 cases); Young's modulus 18% low and 21% (29 cases); index 1% high and 3% (34 cases); dielectric constant κ 3% low and 37% (76 cases); Tauc gap 13% low and 23% (31 cases, and 1 with no value). Over amorphous materials of all sorts, they were 1% high and 2% for 50 bond lengths, and 1% high and 13% for 53 coordination numbers. No formation energy or thermal conductivity was compared. Those cases had ε∞ from VASP's finite field at one k-point, so the index and κ with our DFT code's ε∞ haven't been compared with measurements.", "properties": {"density": {"bar": "met", "least_change_taken_as_resolved": "12%"}, "Young's modulus": {"bar": "missed, with an error in a change of 21% (23% among films), against a bar of 11% and 64% for predicting no change", "least_change_taken_as_resolved": "26%"}, "refractive index": {"bar": "missed, with an error in a change of 4.1% among films, against a bar of 3.5% and 19% for predicting no change", "least_change_taken_as_resolved": "7%"}, "dielectric constant κ": {"bar": "missed, with an error in a change of 37% (45% among films), against a bar of 15% and 90% for predicting no change", "least_change_taken_as_resolved": "57%"}, "mean bond length": {"bar": "missed, with an error in a change of 2.7% among films, against a bar of 2% and 22% for predicting no change", "least_change_taken_as_resolved": "4%"}, "mean coordination number": {"bar": "missed, with an error in a change of 13% (15% among films), against a bar of 10% and 69% for predicting no change", "least_change_taken_as_resolved": "17%"}}}, "atoms_in_the_cell": {"Ga": 8, "Ge": 4, "In": 16, "O": 62, "Sn": 9}, "density_g_per_cm3": 6.424, "youngs_modulus_gpa": 114.918, "mean_coordination": 5.486, "mean_bond_length_angstrom": 2.058, "formation_energy_ev_per_atom": -1.857, "static_dielectric_constant": 14.869, "refractive_index": 2.081, "bulk_modulus_gpa": 119.535, "shear_modulus_gpa": 42.887, "electronic_dielectric_constant": 4.147, "hse06_gap_between_levels_at_gamma_ev": 2.687, "failures": [], "structure_from_the_learned_potential": {"cubic_cell_side_angstrom": 10.722, "positions_angstrom": {"Ga": [[10.179, 9.238, 10.157], [0.274, 8.087, 4.983], [6.66, 5.267, 9.668], [3.917, 0.786, 2.22], [8.413, 1.001, 9.681], [1.925, 9.475, 3.02], [9.647, 10.135, 3.171], [2.294, 5.807, 0.048]], "Ge": [[0.812, 1.018, 0.689], [7.848, 7.532, 8.207], [2.421, 6.202, 3.045], [9.263, 4.059, 7.82]], "In": [[7.43, 8.827, 1.09], [2.695, 8.882, 8.378], [3.875, 8.557, 0.608], [9.337, 9.998, 6.83], [6.347, 5.104, 6.388], [6.325, 10.475, 4.195], [5.226, 0.66, 9.714], [3.677, 3.761, 8.171], [7.221, 1.479, 1.627], [9.965, 3.957, 0.041], [5.506, 8.95, 6.935], [7.618, 4.479, 2.817], [1.213, 2.496, 3.253], [5.547, 6.44, 2.648], [4.054, 3.422, 4.285], [1.284, 4.361, 5.837]], "O": [[9.827, 6.666, 4.27], [8.481, 4.842, 9.201], [5.663, 3.243, 5.616], [2.61, 1.915, 4.863], [10.278, 1.029, 3.66], [3.285, 4.241, 10.173], [1.753, 3.108, 7.512], [2.204, 4.44, 3.784], [7.06, 1.205, 8.461], [1.018, 6.045, 1.859], [9.374, 7.678, 8.981], [7.183, 10.616, 10.709], [5.452, 4.216, 2.867], [2.211, 6.83, 7.601], [10.633, 8.234, 6.796], [3.197, 7.238, 10.011], [9.724, 10.627, 8.885], [4.642, 9.523, 8.817], [3.383, 4.721, 6.214], [0.984, 8.521, 9.486], [5.613, 1.175, 2.941], [8.232, 3.471, 6.529], [6.346, 8.563, 4.917], [4.018, 6.419, 4.03], [0.083, 8.713, 2.836], [4.511, 1.858, 8.073], [5.579, 8.201, 1.636], [5.186, 6.83, 6.796], [0.625, 5.515, 9.922], [6.937, 5.703, 4.414], [1.661, 6.779, 4.746], [3.357, 2.582, 2.234], [10.031, 2.773, 8.8], [10.581, 3.471, 4.646], [1.585, 1.047, 9.863], [7.882, 10.311, 2.632], [8.558, 2.314, 0.245], [7.965, 6.562, 6.721], [5.779, 4.414, 8.303], [0.532, 2.685, 1.225], [6.703, 7.11, 9.426], [5.591, 2.274, 0.352], [4.092, 10.59, 0.626], [10.481, 5.194, 7.18], [2.689, 7.99, 2.299], [1.809, 0.412, 2.041], [7.627, 0.861, 5.611], [1.333, 9.694, 4.767], [8.061, 2.596, 3.325], [9.144, 5.103, 1.592], [10.223, 1.149, 6.513], [5.063, 0.21, 5.962], [7.85, 7.309, 2.653], [6.179, 5.089, 0.686], [10.191, 10.625, 0.764], [2.046, 0.024, 7.369], [3.5, 5.614, 1.605], [9.162, 9.202, 4.853], [3.471, 8.814, 6.269], [9.321, 8.121, 0.664], [7.516, 9.143, 7.566], [3.642, 10.258, 3.626]], "Sn": [[0.803, 1.462, 8.061], [2.945, 0.006, 5.533], [0.353, 6.847, 8.325], [8.002, 7.435, 4.738], [4.524, 3.821, 1.03], [3.388, 6.78, 5.937], [9.149, 2.118, 4.993], [9.926, 6.896, 2.179], [6.138, 1.76, 6.829]]}}, "structure_relaxed_by_dft": {"cubic_cell_side_angstrom": 10.705, "positions_angstrom": {"Ga": [[10.166, 9.224, 10.145], [0.264, 8.083, 4.973], [6.655, 5.275, 9.681], [3.907, 0.791, 2.213], [8.421, 1.023, 9.647], [1.926, 9.454, 3.021], [9.631, 10.12, 3.086], [2.29, 5.799, 0.049]], "Ge": [[0.805, 1.016, 0.695], [7.827, 7.542, 8.215], [2.417, 6.181, 3.047], [9.235, 4.059, 7.802]], "In": [[7.39, 8.777, 1.028], [2.7, 8.865, 8.374], [3.853, 8.555, 0.606], [9.305, 9.991, 6.796], [6.343, 5.089, 6.385], [6.293, 10.432, 4.155], [5.242, 0.664, 9.692], [3.674, 3.751, 8.164], [7.217, 1.465, 1.62], [9.962, 3.951, 0.035], [5.499, 8.934, 6.913], [7.594, 4.475, 2.785], [1.202, 2.497, 3.254], [5.529, 6.447, 2.659], [4.048, 3.417, 4.284], [1.276, 4.362, 5.84]], "O": [[9.814, 6.634, 4.256], [8.472, 4.855, 9.192], [5.639, 3.237, 5.62], [2.605, 1.903, 4.851], [10.258, 1.025, 3.639], [3.276, 4.223, 10.163], [1.747, 3.096, 7.506], [2.192, 4.429, 3.779], [7.074, 1.254, 8.431], [1.025, 6.033, 1.84], [9.363, 7.696, 8.975], [7.179, 10.594, 10.658], [5.437, 4.204, 2.877], [2.202, 6.805, 7.593], [10.62, 8.236, 6.798], [3.233, 7.211, 9.984], [9.737, 10.618, 8.863], [4.649, 9.514, 8.792], [3.383, 4.707, 6.212], [1.006, 8.499, 9.507], [5.604, 1.191, 2.937], [8.199, 3.479, 6.507], [6.336, 8.535, 4.91], [4.016, 6.4, 4.042], [0.094, 8.682, 2.826], [4.514, 1.853, 8.057], [5.551, 8.214, 1.654], [5.182, 6.815, 6.805], [0.621, 5.503, 9.895], [6.932, 5.675, 4.418], [1.656, 6.772, 4.741], [3.335, 2.583, 2.222], [10.0, 2.762, 8.778], [10.556, 3.465, 4.653], [1.566, 1.028, 9.847], [7.845, 10.264, 2.594], [8.565, 2.312, 0.257], [7.948, 6.567, 6.732], [5.762, 4.435, 8.312], [0.54, 2.689, 1.223], [6.715, 7.141, 9.486], [5.596, 2.282, 0.35], [4.089, 10.586, 0.61], [10.456, 5.197, 7.166], [2.697, 7.965, 2.305], [1.811, 0.404, 2.04], [7.611, 0.839, 5.581], [1.324, 9.693, 4.766], [8.04, 2.596, 3.315], [9.142, 5.083, 1.581], [10.2, 1.153, 6.488], [5.05, 0.202, 5.941], [7.822, 7.273, 2.639], [6.193, 5.089, 0.725], [10.16, 10.601, 0.803], [2.044, 0.02, 7.367], [3.511, 5.609, 1.608], [9.146, 9.173, 4.825], [3.459, 8.793, 6.261], [9.309, 8.109, 0.677], [7.496, 9.157, 7.573], [3.653, 10.232, 3.625]], "Sn": [[0.789, 1.449, 8.044], [2.938, 0.003, 5.532], [0.348, 6.842, 8.314], [7.99, 7.406, 4.725], [4.517, 3.815, 1.036], [3.384, 6.764, 5.939], [9.124, 2.112, 4.971], [9.909, 6.869, 2.17], [6.129, 1.741, 6.797]]}}, "run_times": ["r²SCAN response to a field in our DFT code, 4 runs (96 to 104 atoms): 25 to 33 s each on one H100."]}